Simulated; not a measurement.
{"title": "PH₃(g) → PH₂* + H*, at the two atoms of one dimer (bare Si and bare Sn) on Si(001)-2×1", "sort": "dissociative adsorption", "process": "epitaxy on Si from the vapour, or its doping, pretreatment or contamination", "equation": "PH₃(g) → PH₂* + H*", "surface": "Si(001)-2×1: rows of dimers, eight to a cell. It is clean. The site is the two atoms of one dimer (Si and Sn), which are bare. In the equation, * marks a group on the surface.", "molecules": ["phosphine"], "series": [{"series": "dissociative adsorption, as the site's atoms change (reaction: PH₃(g) → PH₂* + H*; crystal: Si; face: (001)-2×1; cover of the other sites: none; site: the two atoms of one dimer)", "what_changes": "the site's atoms", "here": "at the two atoms of one dimer (bare Si and bare Sn)"}, {"series": "dissociative adsorption, as the reaction changes (crystal: Si; face: (001)-2×1; cover of the other sites: none; at the two atoms of one dimer (bare Si and bare Sn))", "what_changes": "the reaction", "here": "PH₃(g) → PH₂* + H*"}], "method": {"slab": "The slab has 7 atomic layers, and was built at the bulk's r²SCAN+rVV10 lattice constants. Its lowest two layers are held, as is the underside's ending of H. The top's reconstruction and cover were chosen, and weren't tested against others. For this record DFT relaxed all but the 64 held atoms of the slab's 144 (SnSi₁₁₁H₃₂), in a periodic cell of 15.37 by 15.37 Å at 90° (2.36 nm²) that is 25 Å high.", "dft": "Plane-wave PAW DFT in our DFT code, with a cutoff of 510 eV (around which the plane waves fade out), the single k-point (0.25, 0.25), Gaussian smearing of 0.02 eV and a dipole correction. Each gas is one molecule in a box, at the same cutoff. Structures were converged on r²SCAN+rVV10's own forces, to 0.03 eV/Å unless a doubt says otherwise, by our optimiser, in which a learned potential only chooses the next point. Each energy is then a single point with a search for lower electronic states, magnetic ones included. The values in HSE06-D3(BJ), rev-vdW-DF2 and RPBE are such single points on r²SCAN+rVV10's structures, and not those methods' own minima or saddles. RPBE has no dispersion term, so can put a state that dispersion binds, as it does a large adsorbed molecule, far too high.", "search": "Paths were searched with the potential PET-MAD (PET-MAD-S 1.6, learned from r²SCAN without spin), with D3(BJ) added. From 2 choices of reacting atoms it relaxed 208 poses with the bonds half made, tried to climb from 27 of them to saddles, and drove the bonds from 20 other starts, and found 44 paths, repeats included. The choices were of these sorts: PH₂ goes to the Si atom and H to the Sn atom; PH₂ goes to the Sn atom and H to the Si atom. Some of those tries were on this slab with its other bare atoms of group IV capped by H, since the potential can let them catch the fragments. A saddle from there was only a first guess on the bare slab. 2 of the lowest paths were then tried in DFT. The record gives one that runs downhill from the gas if there is one, and otherwise the lowest, preferring those without side reactions. Each saddle has a negative curvature in DFT, and was followed down on both sides. A lower path, or another reaction altogether, may exist. Any barrier between the gas and the path's start wasn't searched for in DFT.", "zero_point_terms": "They are harmonic, from the vibrations of 10 atoms at and around the reacting bonds, with all the others held. Each is for r²SCAN+rVV10's own states, and needn't suit a method whose value is between others.", "warnings": "The optimiser's points go through the program's interface for dynamics, which can warn of a trajectory's energy whenever the search jumps to an unrelated structure. A real change of electronic state at a given structure shows against its single point, and is then listed as a doubt."}, "known_errors": ["This sort of step missed our check against measurements. Against 3 measured activation energies of hydrides' and HCl's sticking on Si(001) and Ge(001), with zero-point terms added and the lowest of our mechanisms for each, r²SCAN+rVV10 was off by 0.33 eV on average (98% of their mean size), and too low in each. On the same structures the error was 0.26 eV (77%) in HSE06-D3(BJ), 0.21 eV (62%) in rev-vdW-DF2, 0.19 eV (57%) in RPBE. An apparent activation energy of sticking is only a rough measure of the saddle's energy from the gas.", "In 94 random steps of this kind, a second search with two to four times the tries found a path more than 0.1 eV lower, or one with no barrier, in 6, where barriers averaged 1.0 eV. Six slower ones hadn't ended, and neither search can find a mechanism that wasn't among its routes.", "On our structures, mostly of non-metals, VASP's single points repeated 133 of r²SCAN+rVV10's barriers to 0.008 eV on average (1% of their mean size), and 159 reaction energies to 0.012 eV (1%). A finer k-mesh moved such values by under 0.01 eV on average (under 1%), and by 0.17 eV at most.", "Energies are electronic ones, extrapolated to no smearing, with no zero-point, thermal or entropy terms and no spin–orbit coupling. They hold for this slab and coverage, and the slab's size wasn't varied for this case."], "doubts": ["Some of these results are doubtful; see the notes after them."], "reacting_bonds": {"site_and_mechanism": "PH₂ goes to the Si atom and H to the Sn atom", "bonds_to_form": ["P145–Si11", "H146–Sn12"], "bonds_to_break": ["P145–H146"]}, "outcome": "One saddle was found on the path.", "values": [{"quantity": "barrier", "definition": "The energy of the saddle less that of the path's start.", "eV": {"r²SCAN+rVV10": 1.12, "HSE06-D3(BJ)": 1.27, "rev-vdW-DF2": 1.12, "RPBE": 1.11}, "agreement": "The slab's 3 methods with dispersion span 0.15 eV, or 13% of r²SCAN+rVV10's value.", "zero_point_term_to_add_eV": {"r²SCAN+rVV10": -0.12}}, {"quantity": "saddle's energy from the gas", "definition": "The energy of the saddle less that of the reactants apart. It's negative where the saddle lies below the gas's level.", "eV": {"r²SCAN+rVV10": -0.31, "HSE06-D3(BJ)": -0.27, "rev-vdW-DF2": -0.12, "RPBE": 0.31}, "agreement": "The slab's 3 methods with dispersion agree on the sign, and span 0.19 eV, or 61% of r²SCAN+rVV10's value. RPBE, without dispersion, has the opposite sign to r²SCAN+rVV10.", "zero_point_term_to_add_eV": {"r²SCAN+rVV10": -0.02}}, {"quantity": "reverse barrier", "definition": "The energy of the saddle less that of the path's end.", "eV": {"r²SCAN+rVV10": 1.27, "HSE06-D3(BJ)": 1.38, "rev-vdW-DF2": 1.17, "RPBE": 1.19}, "agreement": "The slab's 3 methods with dispersion span 0.21 eV, or 17% of r²SCAN+rVV10's value.", "zero_point_term_to_add_eV": {"r²SCAN+rVV10": -0.04}}, {"quantity": "adsorption energy", "definition": "The energy of the path's start less that of the reactants apart. It's negative where the gas binds. In that state Si11–P145 formed already, though none of the step's bonds has parted. Only places near the reacting sites were searched.", "eV": {"r²SCAN+rVV10": -1.43, "HSE06-D3(BJ)": -1.54, "rev-vdW-DF2": -1.24, "RPBE": -0.8}, "agreement": "The slab's 3 methods with dispersion agree on the sign, and span 0.30 eV, or 21% of r²SCAN+rVV10's value. RPBE, without dispersion, has the same sign as r²SCAN+rVV10.", "zero_point_term_to_add_eV": {"r²SCAN+rVV10": 0.1}}, {"quantity": "reaction energy", "definition": "The energy of the path's end less that of the reactants apart. It's negative where the step releases energy. The product is the minimum in which this path ends, and may not be the lowest.", "eV": {"r²SCAN+rVV10": -1.58, "HSE06-D3(BJ)": -1.64, "rev-vdW-DF2": -1.28, "RPBE": -0.88}, "agreement": "The slab's 3 methods with dispersion agree on the sign, and span 0.36 eV, or 23% of r²SCAN+rVV10's value. RPBE, without dispersion, has the same sign as r²SCAN+rVV10.", "zero_point_term_to_add_eV": {"r²SCAN+rVV10": 0.02}}, {"quantity": "reaction energy to the lowest product found", "definition": "The same equation's energy, to the lowest product of a separate search over sites and conformers, which a learned potential proposed and DFT relaxed. No path to that product was calculated. This case's series take this value. Its route or site, before it relaxed: PH₂ goes to the Sn atom and H to the Si atom. In it Si11 is bonded to H146, Si27, Si23 and Sn12; Sn12 is bonded to P145, Si28, Si24 and Si11; P145 is bonded to H147, H148 and Sn12; H146 is bonded to Si11.", "eV": {"r²SCAN+rVV10": -1.7, "HSE06-D3(BJ)": -1.71, "rev-vdW-DF2": -1.41, "RPBE": -1.09}, "agreement": "The slab's 3 methods with dispersion agree on the sign, and span 0.30 eV, or 18% of r²SCAN+rVV10's value. RPBE, without dispersion, has the same sign as r²SCAN+rVV10."}], "rate_constants": {"about": "log₁₀ of rates in s⁻¹ over one saddle at one site, by harmonic transition-state theory. Each takes its method's energies, and r²SCAN+rVV10's quantum vibrations of the atoms that the zero-point terms cover, with those under 50 cm⁻¹ raised to that. The spread is that of the methods with dispersion. It isn't the whole error, since tunnelling, other paths, anharmonic motion and the other atoms' entropy are left out. None is given where a barrier is too low for the theory, or from a molecule that the method binds by under 3kT. They haven't been checked against measurements, and aren't rates of growth or etching.", "tables": [{"of": "From the gas over the saddle. It's for a free site and an ideal gas at 1 Torr, and holds while adsorbed molecules mostly desorb again. None is given where they would mostly fill the site.", "rates": [{"celsius": 400, "log10_per_second": {"r²SCAN+rVV10": 4.2, "HSE06-D3(BJ)": null, "rev-vdW-DF2": 2.8, "RPBE": -0.4}}, {"celsius": 600, "log10_per_second": {"r²SCAN+rVV10": 3.8, "HSE06-D3(BJ)": 3.5, "rev-vdW-DF2": 2.7, "RPBE": 0.2}, "spread_in_decades": 1.1}, {"celsius": 800, "log10_per_second": {"r²SCAN+rVV10": 3.5, "HSE06-D3(BJ)": 3.4, "rev-vdW-DF2": 2.7, "RPBE": 0.6}, "spread_in_decades": 0.8}, {"celsius": 1000, "log10_per_second": {"r²SCAN+rVV10": 3.4, "HSE06-D3(BJ)": 3.3, "rev-vdW-DF2": 2.7, "RPBE": 1.0}, "spread_in_decades": 0.7}]}, {"of": "From the path's start over the saddle. The molecule can desorb instead, so this doesn't rank gases by how readily they react.", "rates": [{"celsius": 400, "log10_per_second": {"r²SCAN+rVV10": 4.8, "HSE06-D3(BJ)": 3.7, "rev-vdW-DF2": 4.8, "RPBE": 4.9}, "spread_in_decades": 1.1}, {"celsius": 600, "log10_per_second": {"r²SCAN+rVV10": 6.6, "HSE06-D3(BJ)": 5.7, "rev-vdW-DF2": 6.6, "RPBE": 6.7}, "spread_in_decades": 0.9}, {"celsius": 800, "log10_per_second": {"r²SCAN+rVV10": 7.7, "HSE06-D3(BJ)": 7.0, "rev-vdW-DF2": 7.7, "RPBE": 7.8}, "spread_in_decades": 0.7}, {"celsius": 1000, "log10_per_second": {"r²SCAN+rVV10": 8.5, "HSE06-D3(BJ)": 7.9, "rev-vdW-DF2": 8.5, "RPBE": 8.5}, "spread_in_decades": 0.6}]}, {"of": "Backwards from the path's end over the saddle.", "rates": [{"celsius": 400, "log10_per_second": {"r²SCAN+rVV10": 3.3, "HSE06-D3(BJ)": 2.5, "rev-vdW-DF2": 4.1, "RPBE": 3.9}, "spread_in_decades": 1.6}, {"celsius": 600, "log10_per_second": {"r²SCAN+rVV10": 5.4, "HSE06-D3(BJ)": 4.8, "rev-vdW-DF2": 6.0, "RPBE": 5.9}, "spread_in_decades": 1.2}, {"celsius": 800, "log10_per_second": {"r²SCAN+rVV10": 6.8, "HSE06-D3(BJ)": 6.3, "rev-vdW-DF2": 7.3, "RPBE": 7.2}, "spread_in_decades": 1.0}, {"celsius": 1000, "log10_per_second": {"r²SCAN+rVV10": 7.7, "HSE06-D3(BJ)": 7.3, "rev-vdW-DF2": 8.1, "RPBE": 8.0}, "spread_in_decades": 0.8}]}]}, "notes": ["HSE06-D3(BJ)'s values are less sure, since the program warned of the surface before the step, the path's start, the saddle and the path's end (dispersion reference change)."], "states": {"about": "All of these are r²SCAN+rVV10's, unless a key names another method. An atom's number is its place in the cell, and a bonded neighbour is any atom within about 1.3 times the sum of the covalent radii, which at a saddle can be a mere contact. Energies count from the surface before the step, with any arriving gas far away. An imaginary wavenumber is from DFT's curvature along a direction that the optimiser's model gave, so its size is a lower limit. Stiff vibrations are the harmonic ones above 1300 cm⁻¹, of the atoms around the reacting bonds alone. Bader's charges are left out where their basins were doubtful, and on a slab with covalent bonds between like atoms, where their signs can mislead. Löwdin's are on another scale, and are too positive by the electrons that their orbitals miss, as their mean shows. A slab's gap and edges are those of the whole thin slab at its k-points, surface states and underside included, so they aren't the material's own. Those points omit Γ, so they can overstate even the slab's gap, and serve only to compare states. Where a molecule has no bound empty level, its LUMO is a state of its box. The dipole is the whole cell's, and is positive where its positive end is on top.", "in_order": [{"state": "the surface before the step", "is": "a minimum", "bonded_neighbours_Å": {"Si11": "Si23 2.32, Si27 2.32, Sn12 2.68", "Sn12": "Si24 2.68, Si28 2.68, Si11 2.68"}, "loewdin_charges_e": {"Si11": 0.2, "Sn12": 0.04, "mean of all atoms": 0.04}, "gap_eV": {"r²SCAN+rVV10": 0.61, "HSE06-D3(BJ)": 0.98}, "band_edges_from_the_vacuum_eV": {"r²SCAN+rVV10": {"highest_filled": -5.31, "lowest_empty": -4.7}, "HSE06-D3(BJ)": {"highest_filled": -5.47, "lowest_empty": -4.48}}, "dipole_e_Å": -0.27}, {"state": "the arriving gas", "is": "a molecule of PH₃", "lengths_Å": {"P145–H146": 1.42}, "stiff_vibrations_per_cm": [2395, 2403, 2405], "bonded_neighbours_Å": {"P145": "H146 1.42, H147 1.42, H148 1.42", "H146": "P145 1.42"}, "loewdin_charges_e": {"P145": 0.06, "H146": 0.04, "mean of all atoms": 0.05}, "homo_lumo_gap_eV": {"r²SCAN+rVV10": 6.77, "HSE06-D3(BJ)": 6.92}}, {"state": "the path's start", "is": "a minimum", "energy_eV": -1.43, "lengths_Å": {"P145–Si11": 2.28, "H146–Sn12": 4.32, "P145–H146": 1.41}, "stiff_vibrations_per_cm": [2248, 2456, 2471], "bonded_neighbours_Å": {"Si11": "P145 2.28, Si23 2.35, Si27 2.35, Sn12 2.73", "Sn12": "Si28 2.68, Si24 2.69, Si11 2.73", "P145": "H146 1.41, H148 1.41, H147 1.42, Si11 2.28", "H146": "P145 1.41"}, "loewdin_charges_e": {"Si11": 0.03, "Sn12": -0.01, "P145": 0.47, "H146": 0.08, "mean of all atoms": 0.04}, "gap_eV": {"r²SCAN+rVV10": 0.63, "HSE06-D3(BJ)": 1.01}, "dipole_e_Å": 0.21}, {"state": "the saddle", "is": "a saddle", "energy_eV": -0.31, "lengths_Å": {"P145–Si11": 2.27, "H146–Sn12": 2.04, "P145–H146": 1.71}, "angles_deg": {"H146–P145–Si11": 87, "P145–H146–Sn12": 118}, "imaginary_wavenumber_per_cm": 845, "stiff_vibrations_per_cm": [2288, 2426], "bonded_neighbours_Å": {"Si11": "P145 2.27, Si27 2.34, Si23 2.34, Sn12 2.65", "Sn12": "H146 2.04, Si24 2.61, Si28 2.61, Si11 2.65", "P145": "H148 1.41, H147 1.43, H146 1.71, Si11 2.27", "H146": "P145 1.71, Sn12 2.04"}, "loewdin_charges_e": {"Si11": 0.03, "Sn12": 0.09, "P145": 0.2, "H146": 0.03, "mean of all atoms": 0.04}, "gap_eV": {"r²SCAN+rVV10": 0.64, "HSE06-D3(BJ)": 1.02}, "dipole_e_Å": 0.0}, {"state": "the path's end", "is": "a minimum", "energy_eV": -1.58, "lengths_Å": {"P145–Si11": 2.27, "H146–Sn12": 1.72, "P145–H146": 4.26}, "stiff_vibrations_per_cm": [1873, 2315, 2360], "bonded_neighbours_Å": {"Si11": "P145 2.27, Si23 2.36, Si27 2.36, Sn12 2.62", "Sn12": "H146 1.72, Si24 2.58, Si28 2.58, Si11 2.62", "P145": "H148 1.42, H147 1.43, Si11 2.27", "H146": "Sn12 1.72"}, "loewdin_charges_e": {"Si11": 0.1, "Sn12": 0.31, "P145": 0.0, "H146": -0.06, "mean of all atoms": 0.04}, "gap_eV": {"r²SCAN+rVV10": 0.64, "HSE06-D3(BJ)": 1.02}, "dipole_e_Å": -0.27}]}, "structures": {"about": "Positions in Å of the reacting groups and the atoms that hold them, with the vacuum along +z. The slab is periodic in its plane, so two bonded atoms may be printed a cell apart. The minima and saddles are r²SCAN+rVV10's.", "the path's start": "Si11 8.37 7.69 14.84; Sn12 10.97 7.69 15.68; Si23 7.79 5.68 13.76; Si24 11.43 5.82 13.80; Si27 7.79 9.70 13.76; Si28 11.43 9.55 13.80; P145 7.07 7.70 16.71; H146 7.24 6.59 17.57; H147 5.66 7.72 16.52; H148 7.27 8.79 17.58", "the saddle": "Si11 8.22 7.69 14.88; Sn12 10.83 7.68 15.38; Si23 7.78 5.67 13.79; Si24 11.45 5.74 13.76; Si27 7.77 9.70 13.79; Si28 11.46 9.64 13.78; P145 8.13 7.60 17.15; H146 9.83 7.36 17.14; H147 6.86 7.29 17.73; H148 8.20 8.97 17.49", "the path's end": "Si11 8.13 7.69 15.04; Sn12 10.74 7.69 15.26; Si23 7.79 5.71 13.80; Si24 11.45 5.72 13.75; Si27 7.79 9.67 13.79; Si28 11.45 9.66 13.75; P145 7.19 7.56 17.10; H146 11.44 7.69 16.82; H147 5.86 7.70 16.61; H148 7.33 8.96 17.35"}, "notes_on_the_results": {"doubts": ["The program warned of the lowest product in HSE06-D3(BJ) (dispersion reference change)."]}, "run_times": ["relaxations with the learned potential PET-MAD and D3(BJ) (144 atoms): 56 s on 8 vCPUs (AMD EPYC).", "r²SCAN+rVV10 relaxation in our DFT code, with the learned potential PET-MAD choosing the steps, 11 runs (144 to 148 atoms): 78 to 460 s each on 16 vCPUs (AMD EPYC, Intel Xeon).", "r²SCAN+rVV10 single point in our DFT code, with a search for lower electronic states, 14 runs (144 to 148 atoms): 158 to 1,284 s each on 16 vCPUs (AMD EPYC, Intel Xeon, Intel Xeon 6975P-C).", "search for the step's paths with the learned potential PET-MAD and D3(BJ), 2 runs (148 to 162 atoms): 1,311 to 1,860 s each on 16 vCPUs (Intel Xeon).", "r²SCAN+rVV10 relaxation of a molecule in our DFT code, with the learned potential PET-MAD choosing the steps, 2 runs (4 atoms): 12 to 22 s each on 8 vCPUs (AMD EPYC).", "r²SCAN+rVV10 single point of a molecule in our DFT code, with a search for lower electronic states (4 atoms): 16 s on 8 vCPUs (AMD EPYC).", "r²SCAN+rVV10 search for saddles and their ends in our DFT code, with the learned potential PET-MAD choosing the steps (148 atoms): 1,004 s on 16 vCPUs (AMD EPYC).", "rev-vdW-DF2 single point of a molecule in our DFT code, with a search for lower electronic states (4 atoms): 9 s on 8 vCPUs (AMD EPYC).", "RPBE single point of a molecule in our DFT code, with a search for lower electronic states (4 atoms): 6 s on 8 vCPUs (AMD EPYC).", "HSE06-D3(BJ) single point of a molecule in our DFT code, with a search for lower electronic states (4 atoms): 10 s on 8 vCPUs (AMD EPYC).", "rev-vdW-DF2 single point in our DFT code, with a search for lower electronic states, 2 runs (144 to 148 atoms): 66 to 97 s each on 16 vCPUs (AMD EPYC).", "RPBE single point in our DFT code, with a search for lower electronic states, 2 runs (144 to 148 atoms): 67 to 242 s each on 16 vCPUs (AMD EPYC, Intel Xeon).", "HSE06-D3(BJ) single point in our DFT code, with a search for lower electronic states (144 atoms): 20 s on one H200.", "rev-vdW-DF2 single points on 3 structures in our DFT code, with a search for lower electronic states (148 atoms): 373 s on 16 vCPUs (Intel Xeon).", "RPBE single points on 3 structures in our DFT code, with a search for lower electronic states (148 atoms): 248 s on 16 vCPUs (Intel Xeon).", "HSE06-D3(BJ) single points on 3 structures in our DFT code, with a search for lower electronic states (148 atoms): 62 s on one H200.", "r²SCAN+rVV10 force constants by finite differences in our DFT code, 4 runs (144 to 148 atoms): 613 to 1,116 s each on 16 vCPUs (AMD EPYC).", "r²SCAN+rVV10 force constants by finite differences in our DFT code (4 atoms): 36 s on 8 vCPUs (AMD EPYC).", "search for the lowest product with the learned potential PET-MAD and D3(BJ) (148 atoms): 406 s on 16 vCPUs (AMD EPYC).", "HSE06-D3(BJ) single point in our DFT code, with a search for lower electronic states (148 atoms): 601 s on 16 vCPUs (AMD EPYC)."]}